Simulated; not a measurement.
{"formula": "Sr6BiP2I3", "space_group": "C2/m", "property": "relaxed structure and formation energy", "method": {"name": "r²SCAN+rVV10", "program": "our DFT code"}, "notes": ["A learned potential took the relaxation's first steps, and DFT finished it. No distortion of lower symmetry was looked for, except any that an order of spins or orbitals brings, so the crystal may be unstable against one.", "The values with spin–orbit coupling rest on a further run, with no atom moved. All the others leave it out. In our tests on six compounds, our DFT code and VASP differed by 0.01 eV per atom on average in the coupling's effect on the formation energy.", "The hull is built from a list of measured and predicted phases of these elements, in the same method. Most of those were relaxed by a learned potential and then loosely by DFT, which in a few left the potential's cell as it was.", "Without spin–orbit coupling, which lowers free atoms of Tl, Pb, Bi and Po, the cohesive energy is too high.", "A label such as Sr1 counts that element's sites, in the structure's order.", "Our list of phases has no other structure of this formula, so none was compared.", "Without spin–orbit coupling, the gap in r²SCAN+rVV10 of a compound of Pb, Bi or Po can be far wider than the real one, as it is in PbTe and Bi₂Te₃.", "With spin–orbit coupling a gap in r²SCAN+rVV10 is usually too narrow, so it needn't be nearer the real one than the gap without."], "structure": {"cell": {"a": 20.537, "b": 4.621, "c": 9.469, "beta": 104.72}, "sites": [["Sr", "4i", 0.1632, 0, 0.1256], ["Sr", "4i", 0.1799, 0, 0.5551], ["Sr", "4i", 0.483, 0, 0.7577], ["Bi", "2a", 0, 0, 0], ["P", "4i", 0.331, 0, 0.6597], ["I", "2c", 0, 0, 0.5], ["I", "4i", 0.3342, 0, 0.1677]], "relaxed_in": "r²SCAN+rVV10", "before_relaxation": {"source": "a calculated one from the Alexandria database", "space_group": "C2/m", "cell": {"a": 20.863, "b": 4.657, "c": 9.619, "beta": 105.25}, "sites": [["Sr", "4i", 0.1632, 0, 0.1279], ["Sr", "4i", 0.1809, 0, 0.5536], ["Sr", "4i", 0.4815, 0, 0.7575], ["Bi", "2a", 0, 0, 0], ["P", "4i", 0.3308, 0, 0.6594], ["I", "2c", 0, 0, 0.5], ["I", "4i", 0.3334, 0, 0.1685]]}}, "values": {"formation_energy_eV_per_atom": -1.596, "energy_above_hull_meV_per_atom": 19, "cohesive_energy_eV_per_atom": 3.74, "band_gap_eV": 1.01, "gap_is_direct": false, "least_direct_gap_eV": 1.03, "density_g_per_cm3": 4.5, "volume_Å3_per_atom": 36.21, "magnetic_order": "none", "formation_energy_with_spin_orbit_eV_per_atom": -1.586, "band_gap_with_spin_orbit_eV": 0.79, "least_direct_gap_with_spin_orbit_eV": 0.83, "dimensions_of_bonding": 3, "is_polar": false, "nearest_neighbours_Å": {"Sr–P": 3.01, "Sr–Bi": 3.21, "Sr–I": 3.43}, "neighbours": {"Sr1": "2 P at 3.06 Å, 1 Bi at 3.26 Å and 3 I (1 at 3.43 and 2 at 3.62 Å)", "Sr2": "3 P (1 at 3.01 and 2 at 3.05 Å) and 3 I (2 at 3.56 and 1 at 3.60 Å) [SrP₃I₃ octahedron, angles 80 to 99°]", "Sr3": "1 P at 3.02 Å, 2 Bi at 3.21 Å and 3 I (2 at 3.44 and 1 at 3.64 Å) [SrPI₃, all to one side, with angles of 81, 84, 94 and 174°]", "Bi": "6 Sr (4 at 3.21 and 2 at 3.26 Å) [octahedron, angles 80 to 100°]", "P": "6 Sr at 3.01 to 3.06 Å", "I1": "6 Sr (4 at 3.44 and 2 at 3.60 Å)", "I2": "6 Sr at 3.43 to 3.64 Å"}, "shortest_distances_of_other_pairs_Å": {"Sr–Sr": 3.99}, "lowest_mixture_of_other_formulas": [{"formula": "Sr2PI", "space_group": "R-3m", "share_of_atoms": 0.667, "formation_energy_eV_per_atom": -1.682, "structure_is_by_analogy": true}, {"formula": "Sr2BiI", "space_group": "C2/c", "share_of_atoms": 0.333, "formation_energy_eV_per_atom": -1.484, "structure_is_from": "Alexandria"}], "energy_above_that_mixture_meV_per_atom": 19}, "notes_on_the_results": {"notes": ["Through its 2 P and 3 I, Sr1 shares edges with 8 Sr, and corners with 9 Sr (Sr–P/I–Sr 86 to 178°). Through its 3 P and 3 I, Sr2 shares edges with 12 Sr, and corners with 6 Sr (Sr–P/I–Sr 176 to 180°). Through its 1 P and 3 I, Sr3 shares edges with 5 Sr, and corners with 10 Sr (Sr–P/I–Sr 84 to 180°). That count leaves out Bi.", "The formation energy is relative to fcc Sr (ferromagnetic in r²SCAN+rVV10, unlike the real metal; the moments lower that metal by about 8 meV per Sr atom), rhombohedral Bi, black P (measured enthalpies usually start from red P or else from white P, which lies higher) and solid I₂.", "No moments survive from a start with parallel spins.", "The band gap is indirect, from Γ to the zone-boundary point k = (1, 0, 0). The least direct gap lies at the zone-boundary point k = (1, 0, 0). Here k is in the reciprocal axes of the conventional cell.", "Spin–orbit coupling changes the gap by at most a third, and on average narrows the direct gaps by under a third of the least one, so the bands are taken not to be inverted by it."], "on_the_method": {"known_error": "On compounds with a large volume per atom in our tests, it missed measured formation enthalpies by 0.06 eV per atom and volumes by 1.7% on average. Its competing phases and elements may have used any of our builds. Put on one zero, their energies agreed within 0.13 meV per atom in nine of ten, but about one magnetic run in fifty ended in another state."}}, "run_times": {"relaxation_and_ground_state": ["The learned potential PET-MAD, first guess at the structure, which DFT may not use (12 atoms): 10 s on 4 vCPUs (AMD EPYC).", "Our DFT code, r²SCAN+rVV10 single point, 2 runs (12 atoms): 7 s (15 k-points) and 23 s (24 k-points, spin-polarised) on 4 vCPUs (Intel Xeon).", "Our DFT code, r²SCAN+rVV10 relaxation, 2 runs (12 atoms): 14 s (96 k-points, 2 steps) and 15 s (24 k-points, 5 steps) on 16 vCPUs (Intel Xeon).", "Our DFT code, r²SCAN+rVV10 single point with band energies, 2 runs (12 atoms, 24 k-points): 8 s (bands at 74 k-points) and 14 s (bands at 44 k-points) on 16 vCPUs.", "Our DFT code, r²SCAN+rVV10 single point with band energies (12 atoms, 24 k-points, bands at 11 k-points): 19 s on 4 vCPUs (Intel Xeon).", "Our DFT code, r²SCAN+rVV10+SOC single point with band energies, 2 runs (12 atoms, 15 k-points): 24 s (bands at 11 k-points) and 36 s (with a search for the band edges over many further k-points) on 16 vCPUs (Intel Xeon).", "Together these used 34 vCPU-minutes."]}}